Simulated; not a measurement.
{"formula": "Na2SrNpTe4", "space_group": "P2/m", "property": "relaxed structure and formation energy", "method": {"name": "r²SCAN+rVV10", "program": "dft", "known_error": "On compounds of Pa to Cm in our tests, with or without rVV10, it missed over 50 measured formation enthalpies by 0.07 to 0.08 eV per atom and 147 volumes by 2.2% on average."}, "notes": ["A learned potential took the relaxation's first steps, and DFT finished it. No distortion of lower symmetry was looked for, except any that an order of spins or orbitals brings, so the crystal may be unstable against one.", "The values with spin–orbit coupling rest on a further run, with no atom moved and the spins started along c. All the others leave it out. With Pa to Cm we haven't tested the coupling's effect on the formation energy against measurement, and it can differ much between functionals and between programs.", "The hull is built from a list of measured and predicted phases of these elements, in the same method. Most of those were relaxed by a learned potential and then loosely by DFT, which in a few left the potential's cell as it was.", "In our tests the cohesive energies of Th to Cm missed by up to 1 eV per atom.", "A label such as Na1 counts that element's sites, in the structure's order.", "The formation energy is relative to bcc Na, fcc Sr (ferromagnetic in r²SCAN+rVV10, unlike the real metal; the moments lower that metal by about 8 meV per Sr atom), α-Np and trigonal Te.", "Our list of phases has no other structure of this formula, so none was compared.", "A partly filled 5f shell has several states in r²SCAN, and a calculation can end in one that is up to 0.1 eV per atom above the lowest, with another gap and another ranking of the magnetic orders.", "The moments on neptunium are the spins alone, without the orbital moment, which opposes the spin and is usually as large or larger. The real moments on neptunium, and their order, may be quite different, or they may vanish.", "Neptunium has no stable isotope, so this crystal is radioactive.", "Its gap is called direct or indirect in the zone of the magnetic cell, which is twice as large as the crystal's primitive cell and folds its bands.", "With spin–orbit coupling a gap in r²SCAN+rVV10 is usually too narrow, so it needn't be nearer the real one than the gap without.", "r²SCAN+rVV10 can choose the wrong magnetic order, or give one to a crystal that really has none."], "caution": "Some of these results are doubtful; see the notes after them.", "values": {"formation_energy_eV_per_atom": -1.343, "energy_above_hull_meV_per_atom": 49, "cohesive_energy_eV_per_atom": 3.74, "band_gap_eV": 0.36, "gap_is_direct": false, "least_direct_gap_eV": 0.65, "density_g_per_cm3": 5.51, "volume_Å3_per_atom": 33.2, "magnetic_order": "antiferromagnetic", "kind_of_order_is_decided_in_this_method": true, "net_moment_μB_per_formula_unit": 0.0, "formation_energy_with_spin_orbit_eV_per_atom": -1.336, "band_gap_with_spin_orbit_eV": 0.25, "dimensions_of_bonding": 3, "is_polar": false, "nearest_neighbours_Å": {"Np–Te": 3.04, "Na–Te": 3.16, "Sr–Te": 3.26}, "neighbours": {"Na1": "6 Te (4 at 3.32 and 2 at 3.38 Å) [NaTe₆ octahedron, angles 86 to 94°]", "Na2": "6 Te (2 at 3.16 and 4 at 3.18 Å) [NaTe₆ octahedron, angles 87 to 93°]", "Sr": "6 Te (2 at 3.26 and 4 at 3.27 Å) [SrTe₆ octahedron, angles 84 to 96°]", "Np": "6 Te (2 at 3.04 and 4 at 3.12 Å) [NpTe₆ octahedron, angles 87 to 93°]", "Te1": "1 Np at 3.04 Å, 3 Na (2 at 3.18 and 1 at 3.38 Å) and 2 Sr at 3.27 Å", "Te2": "2 Np at 3.12 Å, 3 Na (1 at 3.16 and 2 at 3.32 Å) and 1 Sr at 3.26 Å"}, "lowest_mixture_of_other_formulas": [{"formula": "NaNpTe2", "space_group": "R-3m", "share_of_atoms": 0.5, "formation_energy_eV_per_atom": -1.338, "structure_is_from": "Alexandria"}, {"formula": "SrTe", "space_group": "Fm-3m", "share_of_atoms": 0.25, "formation_energy_eV_per_atom": -2.04, "structure_is_from": "the Materials Project"}, {"formula": "Na2Te", "space_group": "Fm-3m", "share_of_atoms": 0.15, "formation_energy_eV_per_atom": -1.104, "structure_is_from": "the Materials Project"}, {"formula": "NaTe3", "space_group": "P-3c1", "share_of_atoms": 0.1, "formation_energy_eV_per_atom": -0.471, "structure_is_from": "the Materials Project"}], "energy_above_that_mixture_meV_per_atom": 49}, "structure": {"cell": {"a": 7.744, "b": 4.528, "c": 8.013, "beta": 109.05}, "sites": [["Na", "1a", 0, 0, 0], ["Na", "1f", 0, 0.5, 0.5], ["Sr", "1e", 0.5, 0.5, 0], ["Np", "1g", 0.5, 0, 0.5], ["Te", "2m", 0.2573, 0, 0.731], ["Te", "2n", 0.2623, 0.5, 0.2692]], "relaxed_in": "r²SCAN+rVV10", "before_relaxation": {"source": "a calculated one from the Alexandria database", "space_group": "P2/m", "cell": {"a": 7.927, "b": 4.588, "c": 7.989, "beta": 109.29}, "sites": [["Na", "1a", 0, 0, 0], ["Na", "1f", 0, 0.5, 0.5], ["Sr", "1e", 0.5, 0.5, 0], ["Np", "1g", 0.5, 0, 0.5], ["Te", "2m", 0.2599, 0, 0.73], ["Te", "2n", 0.2673, 0.5, 0.2736]]}}, "notes_on_the_results": {"notes": ["Through its 6 Te, Na1 shares edges with 6 Na, 4 Sr and 2 Np, and corners with 6 Np. Through its 6 Te, Na2 shares edges with 6 Na, 2 Sr and 4 Np, and corners with 6 Sr. Through its 6 Te, Sr shares edges with 6 Na, 2 Sr and 4 Np, and corners with 6 Na. Through its 6 Te, Np shares edges with 6 Na, 4 Sr and 2 Np, and corners with 6 Na.", "Spin–orbit coupling changes the gap by at most a third, and on average narrows the direct gaps by under a third of the least one, so the bands are taken not to be inverted by it.", "In r²SCAN+rVV10, a gap as narrow as this crystal's is often half the real one, or less."]}, "run_times": {"relaxation_and_ground_state": ["The learned potential PET-OMat, first guess at the structure, which DFT may not use (8 atoms): 7 s on 4 vCPUs (Intel Xeon).", "r²SCAN+rVV10 single point, 5 runs (8 atoms, spin-polarised): from 83 s (48 k-points, light settings) to 1.9 min (32 k-points) on 4 vCPUs, summing to 8.0 min.", "r²SCAN+rVV10 single point, 11 runs (spin-polarised): from 15 s (16 atoms, 24 k-points, light settings) to 3.5 min (16 atoms, 72 k-points) on 16 vCPUs (Intel Xeon), summing to 9.2 min.", "r²SCAN+rVV10 relaxation (8 atoms, 80 k-points, spin-polarised, 6 steps): 2.0 min on 16 vCPUs (Intel Xeon).", "r²SCAN+rVV10 single point with band energies, 3 runs (16 atoms, spin-polarised): from 62 s (24 k-points, bands at 11 k-points) to 2.8 min (72 k-points, bands at 92 k-points) on 16 vCPUs, summing to 5.9 min.", "r²SCAN+rVV10+SOC single point with band energies, 2 runs (16 atoms, 24 k-points): 4.2 min (bands at 11 k-points) and 39 min (with a search for the band edges over many further k-points) on 16 vCPUs (Intel Xeon).", "Together these used 17 vCPU-hours."]}}